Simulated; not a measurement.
{"formula": "GaNb4Se8", "space_group": "F-43m", "property": "a calculation that gave no result", "of": {"calculation": "the vibrations' shifts with pressure"}, "method": {"name": "the vibrations' shifts with pressure, for the crystal as relaxed in r²SCAN", "program": "dft"}, "caution": "The crystal's structure or ground state is in some doubt; see the notes after the results.", "structure": {"cell": {"a": 10.492}, "sites": [["Ga", "4a", 0, 0, 0], ["Nb", "16e", 0.3973, 0.3973, 0.3973], ["Se", "16e", 0.134, 0.134, 0.134], ["Se", "16e", 0.6343, 0.6343, 0.6343]], "relaxed_in": "r²SCAN", "starting_structure": "a measured one from the Crystallography Open Database"}, "ground_state": {"method": "r²SCAN", "program": "dft", "energy_above_hull_meV_per_atom": 10, "magnetic_order": "ferromagnetic", "kind_of_order_is_decided_in_this_method": false}, "notes_on_the_results": {"notes": ["The force constants of the relaxed, squeezed and stretched cells couldn't all be had. The electrons, or their response, did not reach self-consistency.", "The remaining notes are on the crystal's structure and ground state.", "The magnetic order is undecided, since the lowest states are too close to rank with confidence. DFT often gives a metal weak moments that the real one lacks, so this one's may not be real."]}, "run_times": {"this_calculation": ["r²SCAN relaxation in a fixed cell, 3 runs (13 atoms, 7×7×7 k-mesh, spin-polarised): from 37 s (3 steps) to 48 s (4 steps) on 16 vCPUs (AMD EPYC), summing to 2.1 min.", "r²SCAN finite-difference Γ-point phonons with their ground state, 2 runs (13 atoms, 7×7×7 k-mesh, spin-polarised): 21 to 35 min each on 16 vCPUs (AMD EPYC).", "r²SCAN finite-difference Γ-point phonons with their ground state, with its SCF unconverged, 2 runs (13 atoms, 7×7×7 k-mesh, spin-polarised): 22 to 34 min each on 16 vCPUs (AMD EPYC).", "Together these used 31 vCPU-hours."]}}